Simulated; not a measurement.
{"formula": "RbIn2Sn2Cl7", "space_group": "Imm2", "property": "spin–orbit splittings at the band edges", "method": {"name": "r²SCAN with spin–orbit coupling", "program": "dft", "known_error": "In our tests on 11 semiconductors with no atom heavier than tellurium, r²SCAN's split-off energies were typically 5% under the measured ones (in Carrier and Wei, arXiv:cond-mat/0403409), while its gaps are usually too narrow, and its spin splittings have had only one test against measurement (Sakano et al., arXiv:1205.3005)."}, "notes": ["The bands, and so the gap, were made self-consistent with spin–orbit coupling, with no atom moved.", "Coordinates of k are in the reciprocal axes of the conventional cell.", "The remaining notes are on the crystal's structure and ground state.", "The gap of a halide in r²SCAN+rVV10 is typically 25 to 35% too narrow, by our tests.", "With spin–orbit coupling a gap in r²SCAN+rVV10 is usually too narrow, so it needn't be nearer the real one than the gap without."], "values": {"r²SCAN_gap_without_the_coupling_eV": 2.01, "r²SCAN_gap_with_the_coupling_eV": 1.86, "valence_top_at": "zone-boundary point k = (0.5, 0.5, 0.5)", "conduction_bottom_at": "zone-boundary point k = (0.5, 0.5, 0.5)", "valence_spin_splitting_meV": 13, "conduction_spin_splitting_meV": 200}, "structure": {"cell": {"a": 5.505, "b": 23.138, "c": 6.134}, "sites": [["Rb", "2a", 0, 0, 0], ["In", "4d", 0, 0.2886, 0.4254], ["Sn", "4d", 0, 0.3881, 0.0271], ["Cl", "2b", 0, 0.5, 0.1385], ["Cl", "4d", 0, 0.1065, 0.5283], ["Cl", "4d", 0, 0.2646, 0.8755], ["Cl", "4d", 0, 0.4145, 0.625]], "relaxed_in": "r²SCAN+rVV10", "starting_structure": "a calculated one from the Alexandria database"}, "ground_state": {"method": "r²SCAN+rVV10", "program": "dft", "energy_above_hull_meV_per_atom": 106, "magnetic_order": "none"}, "notes_on_the_results": {"notes": ["Without the coupling, neither edge is a threefold level that lies clear of the other bands, so no split-off energy is given.", "Spins at the valence edge: the band's two branches lie 13 meV apart, with their spins along [0 0 1]. The edge is a valley away from the k-points at which time reversal makes them meet, so it has no linear coefficient. Of such points the band comes nearest to the edge at the zone-boundary point k = (0.5, 0, 0.5), 6.3 meV lower, near which its branches part by 2αk, with α of 0.08 eV Å across [2 0 −3] and next to nothing along it.", "Spins at the conduction edge: the band's two branches lie 200 meV apart, with their spins along [0 0 1]. The edge is a valley away from the k-points at which time reversal makes them meet, so it has no linear coefficient. Of such points the band comes nearest to the edge at the zone-boundary point k = (0.5, 0, 0.5), 95 meV higher, near which its branches part by 2αk, with α of 1.29 eV Å across [1 0 3] and next to nothing along it."]}, "run_times": {"this_property": ["r²SCAN single point, 2 runs (12 atoms): 13 s (25 k-points) and 57 s (144 k-points) on 4 vCPUs (Intel Xeon).", "r²SCAN single point with band energies (12 atoms, 25 k-points, bands at 51 k-points): 21 s on 16 vCPUs (Intel Xeon).", "r²SCAN single point with band energies (12 atoms, 25 k-points, bands at 21 k-points): 30 s on 4 vCPUs (Intel Xeon).", "r²SCAN+SOC single point with band energies (12 atoms, 25 k-points, with a search for the band edges over many further k-points): 98 s on 16 vCPUs (Intel Xeon).", "Together these used 38 vCPU-minutes."]}}